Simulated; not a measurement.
{"formula": "YPdF5", "space_group": "P-1", "property": "phonon spectrum", "method": {"name": "harmonic phonons by finite displacements in r²SCAN", "program": "The DFT code for the forces and phonopy 4.13 for the interpolation, with our own scripts for the force constants and sums", "known_error": "In our tests of r²SCAN on insulators without moments, the highest optical frequency at Γ, without any longitudinal shift, was typically 1.3% from the measured one (91 crystals) and the entropy at 298 K 1.2% (62), with nine in ten within about 6 and 4%, but one soft polar mode was 30% too low."}, "notes": ["The force constants are from frozen waves at 8 distinct wavevectors, on a superlattice that is at least 8 Å across.", "The LO–TO splitting is from Born charges and ε∞ found by perturbation theory with r²SCAN.", "The optical frequencies at Γ are without the shift of the longitudinal modes.", "The sums over the modes are given whether or not the crystal survives to each temperature, and leave out anharmonicity and thermal expansion.", "An instability between the calculated wavevectors could be missed, as could a weak one to a uniform strain.", "The Debye temperature is that of a Debye spectrum with the same mean frequency, and can lie far from the usual one, which rests on the sound waves.", "The dispersion's lines are in the reciprocal axes of the conventional cell, and run from Γ up to the wave that doubles the primitive cell. A point with * is interpolated, which is least sure for the lowest branches, and can make a real mode imaginary. At ζ = 0 the longitudinal modes have their shift for that direction. On a superlattice under 10 Å across, a low mode with * can be off by half or more, as one was in our test of HfVGe. Here the interpolation may well make the lowest modes too soft.", "Wavevectors q are in the reciprocal axes of the conventional cell.", "The remaining notes are on the crystal's structure and ground state.", "In our tests on compounds of Rh, Ir, Pd, Pt or Au with oxygen or a halogen, the gap in r²SCAN was typically 30 to 50% narrower than HSE06's, which may itself be too wide."], "caution": "Some of these results are doubtful; see the notes after them.", "structure": {"cell": {"a": 4.328, "b": 5.087, "c": 5.772, "alpha": 91.44, "beta": 99.2, "gamma": 112.87}, "sites": [["Y", "1a", 0, 0, 0], ["Pd", "1g", 0, 0.5, 0.5], ["F", "1d", 0.5, 0, 0], ["F", "2i", 0.1351, 0.3835, 0.8107], ["F", "2i", 0.1772, 0.252, 0.3438]], "relaxed_in": "r²SCAN", "starting_structure": "a calculated one from the Alexandria database"}, "values": {"has_imaginary_modes": false, "highest_frequency_cm-1": 612, "optical_frequencies_at_gamma_cm-1": [67, 99, 107, 128, 155, 160, 171, 202, 212, 230, 275, 317, 332, 438, 471, 493, 503, 568], "highest_longitudinal_frequency_at_gamma_cm-1": 612, "frequencies_at_zone_boundary_cm-1": {"q = (0, 0, 1/2)": [27, 47, 57, 72, 92, 106, 125, 140, 154, 172, 198, 225, 251, 304, 318, 319, 438, 458, 512, 578, 600], "q = (0, 1/2, 0)": [30, 47, 60, 72, 100, 101, 117, 132, 139, 181, 211, 222, 290, 290, 308, 331, 439, 459, 511, 560, 574], "q = (1/2, 0, 0)": [30, 34, 62, 70, 104, 147, 157, 160, 186, 197, 222, 222, 269, 275, 323, 348, 469, 493, 507, 515, 582], "q = (1/2, 0, 1/2)": [37, 50, 74, 99, 110, 120, 135, 142, 181, 200, 234, 248, 289, 294, 300, 327, 457, 486, 513, 548, 594], "q = (1/2, 1/2, 1/2)": [38, 53, 64, 72, 123, 135, 136, 156, 160, 213, 226, 230, 267, 270, 325, 352, 467, 495, 506, 550, 570], "q = (0, 1/2, 1/2)": [40, 46, 53, 56, 106, 110, 130, 138, 145, 167, 214, 219, 226, 269, 335, 343, 439, 496, 513, 525, 559], "q = (1/2, 1/2, 0)": [45, 61, 63, 94, 110, 113, 122, 152, 183, 214, 229, 251, 274, 292, 301, 333, 457, 488, 513, 550, 598]}, "dispersion_cm-1": {"(ζ, 0, 0)": {"ζ = 0": [0, 0, 0, 88, 99, 107, 133, 155, 161, 171, 205, 216, 230, 275, 319, 341, 471, 489, 500, 527, 568], "ζ = 1/8*": [13, 16, 44, 97, 103, 120, 138, 157, 162, 171, 205, 216, 231, 275, 319, 342, 471, 490, 502, 525, 571], "ζ = 1/4*": [24, 26, 54, 88, 102, 139, 155, 163, 175, 192, 206, 217, 233, 275, 320, 344, 470, 491, 504, 520, 577], "ζ = 3/8*": [29, 32, 59, 76, 103, 145, 157, 160, 182, 199, 218, 223, 254, 275, 321, 347, 469, 492, 506, 516, 581], "ζ = 1/2": [30, 34, 62, 70, 104, 147, 157, 160, 186, 197, 222, 222, 269, 275, 323, 348, 469, 493, 507, 515, 582]}, "(0, ζ, 0)": {"ζ = 0": [0, 0, 0, 68, 100, 107, 131, 155, 170, 187, 208, 218, 230, 275, 323, 355, 439, 471, 497, 568, 571], "ζ = 1/8*": [11, 21, 24, 66, 99, 107, 131, 151, 172, 177, 208, 215, 246, 276, 320, 353, 439, 469, 500, 566, 572], "ζ = 1/4*": [21, 40, 45, 62, 97, 106, 131, 141, 154, 178, 210, 216, 269, 281, 313, 348, 439, 464, 505, 563, 573], "ζ = 3/8*": [28, 47, 57, 64, 97, 104, 124, 133, 142, 180, 211, 220, 282, 293, 304, 338, 439, 461, 510, 561, 574], "ζ = 1/2": [30, 47, 60, 72, 100, 101, 117, 132, 139, 181, 211, 222, 290, 290, 308, 331, 439, 459, 511, 560, 574]}, "(0, 0, ζ)": {"ζ = 0": [0, 0, 0, 68, 102, 107, 131, 155, 161, 185, 204, 219, 230, 275, 320, 352, 438, 471, 497, 568, 608], "ζ = 1/8*": [8, 22, 29, 67, 102, 105, 128, 147, 168, 183, 202, 215, 239, 277, 318, 350, 438, 468, 500, 569, 607], "ζ = 1/4*": [16, 39, 53, 65, 100, 105, 118, 143, 170, 176, 200, 217, 248, 285, 314, 343, 438, 463, 506, 572, 605], "ζ = 3/8*": [24, 46, 60, 68, 94, 109, 116, 142, 161, 173, 199, 222, 251, 299, 310, 332, 438, 459, 510, 576, 602], "ζ = 1/2": [27, 47, 57, 72, 92, 106, 125, 140, 154, 172, 198, 225, 251, 304, 318, 319, 438, 458, 512, 578, 600]}}, "density_of_states": {"bin_width_cm-1": 40, "percent_of_modes": [3, 13, 11, 13, 7, 11, 6, 7, 6, 0, 0, 6, 8, 4, 5, 0]}, "mean_frequency_cm-1": 253, "mean_frequency_by_element_cm-1": {"Y": 190, "Pd": 183, "F": 279}, "debye_temperature_of_the_mean_frequency_K": 485, "widest_gap_cm-1": 72, "branch_groups": [{"branches": 16, "range_cm-1": [0, 366], "kinetic_energy_percent": {"F": 66, "Y": 18, "Pd": 16}}, {"branches": 5, "range_cm-1": [438, 612], "kinetic_energy_percent": {"F": 89}}], "zero_point_energy_meV_per_atom": 47.0, "vibrational_free_energy_meV_per_atom": {"50 K": 46, "100 K": 43, "200 K": 26, "298 K": 1, "600 K": -117, "1000 K": -330}, "vibrational_entropy_J_per_K_mol_atoms": {"50 K": 3.9, "100 K": 10.2, "200 K": 20.8, "298 K": 28.8, "600 K": 44.8, "1000 K": 57.2}, "isochoric_heat_capacity_J_per_K_mol_atoms": {"50 K": 6.1, "100 K": 12.1, "200 K": 18.5, "298 K": 21.4, "600 K": 23.9, "1000 K": 24.6}, "isochoric_specific_heat_at_298_K_J_per_g_K": 0.515, "mean_on_site_force_constant_N_per_m": {"Y": 262, "Pd": 373, "F": 120}, "rms_displacement_along_one_axis_at_298_K_Å": null, "rms_displacement_along_one_axis_at_0_K_Å": null, "rms_displacement_by_axis_at_298_K_Å": null}, "ground_state": {"method": "r²SCAN", "program": "dft", "energy_above_hull_meV_per_atom": 117, "magnetic_order": "none"}, "notes_on_the_results": {"notes": ["No mode is imaginary at the wavevectors that were calculated. Between them the interpolation dips to 5i cm⁻¹ in a few modes, which is probably its own error.", "The zone's boundary is listed only where a wave doubles the cell. The softest mode there has 58% of its kinetic energy on Y and 42% on F.", "The displacements are unsettled and may be far off, and the sums at 50 to 200 K are less sure than the rest, since they rest on the longest waves, which the interpolation makes too soft."]}, "run_times": {"this_property": ["r²SCAN single point, 118 runs: from 10 s (7 atoms, 192 k-points) to 46 s (14 atoms, 96 k-points) on 4 vCPUs, summing to 50 min.", "r²SCAN DFPT permittivity and Born charges with their ground state (7 atoms, 140 k-points, further k-points of its own for the field's response): 10 s on 16 vCPUs (AMD EPYC).", "phonopy, phonon spectrum and thermal properties from given force constants (7 atoms): 3 s on 4 vCPUs (AMD EPYC).", "phonopy, phonon density of states from given force constants (7 atoms): 2 s on 4 vCPUs (AMD EPYC).", "phonopy, phonon dispersion from given force constants (7 atoms): 1 s on 4 vCPUs (AMD EPYC).", "Together these used 3.4 vCPU-hours."]}}